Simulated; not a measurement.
{"formula": "C14H12BrNO2", "space_group": "Pc", "property": "refractive index and optical absorption", "method": {"name": "r²SCAN+rVV10 by independent particles, moved to HSE06's gap, without excitons, local fields, phonons or spin–orbit coupling", "program": "dft", "known_error": "In our tests on three crystals of molecules or rare-gas atoms the refractive index was 6 to 9% too high, partly because their relaxed cells are denser than the measured ones."}, "notes": ["Local fields, which are strong in a molecule or a molecular ion, would lower the index most along its bonds, and can halve the birefringence, though they hardly changed a carbonate's.", "The onsets rest on HSE06's gap, which is too narrow in such crystals, and leave out excitons, which lower a real edge and so take back much of that error, or reverse it. In our two tests, that gap lay 0.3 and 0.4 eV above the measured edge of absorption.", "Coordinates of k are in the reciprocal axes of the conventional cell.", "The remaining notes are on the crystal's structure and ground state.", "In a crystal of molecules, the gap in r²SCAN+rVV10 was typically 35 to 45% narrower than by G₀W₀ in our tests."], "caution": "Some of these results are doubtful; see the notes after them.", "structure": {"cell": {"a": 12.549, "b": 4.339, "c": 11.818, "beta": 113.32}, "sites": [["C", "2a", 0, 0.018, 0], ["C", "2a", 0.0054, 0.1415, 0.8927], ["C", "2a", 0.1576, 0.3159, 0.5454], ["C", "2a", 0.2423, 0.4708, 0.123], ["C", "2a", 0.2421, 0.3726, 0.237], ["C", "2a", 0.3279, 0.3611, 0.0853], ["C", "2a", 0.3278, 0.1703, 0.31], ["C", "2a", 0.4139, 0.1641, 0.1595], ["C", "2a", 0.4137, 0.0678, 0.2726], ["C", "2a", 0.5903, 0.0967, 0.6954], ["C", "2a", 0.828, 0.3185, 0.9608], ["C", "2a", 0.8323, 0.4421, 0.8545], ["C", "2a", 0.9102, 0.1115, 0.0344], ["C", "2a", 0.9225, 0.3508, 0.8218], ["H", "2a", 0.0751, 0.0794, 0.8649], ["H", "2a", 0.1109, 0.378, 0.7094], ["H", "2a", 0.1625, 0.2663, 0.4571], ["H", "2a", 0.3283, 0.4354, -0.0021], ["H", "2a", 0.3279, 0.0917, 0.3971], ["H", "2a", 0.4789, 0.0896, 0.8318], ["H", "2a", 0.5634, 0.3288, 0.7095], ["H", "2a", 0.6318, -0.0167, 0.785], ["H", "2a", 0.6512, 0.11, 0.651], ["H", "2a", 0.7685, 0.392, 0.2993], ["H", "2a", 0.9055, 0.0172, 0.1171], ["H", "2a", 0.9285, 0.4502, 0.7403], ["O", "2a", 0.1601, 0.4723, 0.2747], ["O", "2a", 0.4947, 0.0783, 0.1152], ["N", "2a", 0.0797, 0.1937, 0.5776], ["Br", "2a", 0.7042, 0.4371, 0.0063]], "relaxed_in": "r²SCAN+rVV10", "starting_structure": "a measured one from the Crystallography Open Database"}, "values": {"refractive_index_at_long_wavelengths": 1.91, "electronic_permittivity": 3.66, "refractive_index_at_589_nm": 2.05, "refractive_index_at_589_nm_by_polarisation": {"at 5° from c": 1.99, "along b": 2.02, "nearly perpendicular to the bc plane": 2.15}, "birefringence_at_long_wavelengths": 0.161, "birefringence_at_589_nm": 0.165, "abbe_number": 5.4, "onset_of_direct_absorption_at_1_per_μm_eV": 2.89, "onset_above_band_gap_eV": 0.0, "onset_of_direct_absorption_at_10_per_μm_eV": 2.89, "direct_absorption_at_589_nm_per_μm": 0, "efficiency_of_an_ideal_solar_cell_0.5_μm_thick_by_direct_absorption_percent": 4.6}, "ground_state": {"method": "r²SCAN+rVV10", "program": "dft", "energy_above_hull_meV_per_atom": 265, "magnetic_order": "none"}, "notes_on_the_results": {"notes": ["Every transition is moved up by 0.69 eV, which makes the least direct gap 2.89 eV, as in HSE06. That is also its band gap.", "The transition across r²SCAN+rVV10's least direct gap, at the zone-boundary point k = (0.5, 0.5, 0), is weak: its Kane energy 2|p|²/m is 0.84 eV, as a mean over polarisations. Several states lie at each end, and the Kane energy is summed over those at one end. The first transition at that point whose mean Kane energy is 1 eV or more lies 0.73 eV higher. But absorption is strong just above that gap, so the transition across the least direct gap doesn't describe the edge.", "Some polarisation reaches 1 per μm at 2.89 eV, but from 3.28 to 3.53 eV none does, and only at 4.33 eV do they all. The first polarisation lies along b and the last perpendicular to the ab plane, 90° apart. In between, the strongest absorption falls back to 0.00 per μm, at 3.38 eV.", "Up to 10 eV, the mean ε₂, smoothed by 0.1 eV, has 7 peaks, of which the lowest in energy and the most prominent are 3.9 at 3.0 eV, 3.5 at 4.4 eV, 4.2 at 5.2 eV and 3.5 at 6.3 eV.", "Sunlight (AM1.5G) offers 2.5 mA/cm² above the band gap of 2.89 eV, of which a film 500 nm thick on a mirror, with no reflection at its front, absorbs 2.0. With only the radiative loss of a perfect absorber with that gap, a film's efficiency would be 4.6%.", "A weaker band lies below the main absorption, and the onset at 1 per μm may be either's.", "The remaining notes are on the crystal's structure and ground state.", "Its volume ends 7% smaller than in the measured structure from which it began. The calculation leaves out thermal and zero-point expansion."]}, "run_times": {"this_property": ["HSE06 single point with band energies (60 atoms, 18 k-points, bands at 8 k-points): 32 s on 32 vCPUs (AMD EPYC).", "r²SCAN+rVV10 single point with independent-particle optics (60 atoms, 40 k-points, 20-point k-mesh for the optics, 236 bands, k·p interpolation between the k-points): 42 s on 16 vCPUs (AMD EPYC).", "r²SCAN+rVV10 single point with independent-particle optics (60 atoms, 40 k-points, 1 k-point for the optics, 78 empty bands): 46 s on 16 vCPUs (AMD EPYC).", "Together these used 41 vCPU-minutes."]}}